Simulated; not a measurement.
{"formula": "CaV2TeO8", "space_group": "C2/m", "property": "band gap", "method": {"name": "HSE06, without phonons or spin–orbit coupling, but for the values that name the coupling", "program": "dft", "known_error": "In our tests on 25 oxides of early transition metals to which it gave 2 to 4 eV, HSE06 missed the measured gap, mostly an edge of absorption, by 0.4 eV on average, and was usually too wide."}, "notes": ["The change that spin–orbit coupling makes to the gap is from HSE06 made self-consistent with it.", "Coordinates of k are in the reciprocal axes of the conventional cell."], "values": {"band_gap_eV": 2.64, "gap_type": "indirect", "valence_top_at": "zone-boundary point k = (0, 0, 0.5)", "conduction_bottom_at": "zone-boundary point k = (1, 0, 0)", "least_direct_gap_eV": 2.94, "least_direct_gap_at": "zone-boundary point k = (1, 0, 0.5)", "band_gap_with_spin_orbit_eV": 2.6, "least_direct_gap_with_spin_orbit_eV": 2.88}, "structure": {"cell": {"a": 8.64, "b": 5.789, "c": 7.102, "beta": 89.97}, "sites": [["Ca", "2a", 0, 0, 0], ["V", "4i", 0.3637, 0, 0.2629], ["Te", "2c", 0, 0, 0.5], ["O", "4i", 0.2424, 0, 0.4524], ["O", "4i", 0.265, 0, 0.0665], ["O", "8j", 0.024, 0.2449, 0.7286]], "relaxed_in": "r²SCAN", "starting_structure": "a calculated one from the Alexandria database"}, "ground_state": {"method": "r²SCAN", "program": "dft", "energy_above_hull_meV_per_atom": 58, "band_gap_eV": 1.87, "band_gap_with_spin_orbit_eV": 1.84, "magnetic_order": "none"}, "run_times": {"this_property": ["HSE06 single point with band energies, 2 runs (12 atoms): 10 s (24 k-points, bands at 1 k-point) and 18 s (64 k-points, bands at 6 k-points) on 16 vCPUs (AMD EPYC).", "HSE06+SOC single point with band energies (12 atoms, 24 k-points, bands at 1 k-point): 45 s on 16 vCPUs (AMD EPYC).", "Together these used 19 vCPU-minutes."]}}